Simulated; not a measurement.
{"material": "amorphous SiO₂/largely crystalline HfO₂ with an oxide layer of 75% Mg and 25% Ta", "family": "dipole layers between amorphous silica and largely crystalline hafnia", "design": {"dopant": "Mg", "codopant": "Ta", "share": 25}, "added_cations_1e14_per_cm2": {"Mg": 5.44, "Ta": 1.81}, "method": "Learned potentials made this structure. NEP89 quenched the two films, and PET-MAD relaxed them, and then, with every mass set to 25 u, melted the middle of the stack at 5000 K, held it at 3200 K for 4.5 ps, cooled it to 1400 K in 9 ps and then to 100 K, and relaxed it. r²SCAN at 500 eV (PAW, Γ point, dipole correction) then relaxed it for up to 12 steps, towards 0.12 eV/Å. Atoms tagged 0 stayed where the potentials put them, and those tagged 2 moved as one body. The undoped stacks' and crystalline oxides' values were calculated beforehand in the DFT code, with the same PAW files. A threshold shift is the vacuum step of a blank, which is the same stack with a layer of HfO₂, less this stack's.", "check_against_measurements": "This method missed its check: for six elements, differences between mean shifts were 0.32 V off, where 0.25 was allowed and predicting no change gives 0.44. That supports a large change's direction, and not its size. The other quantities are unchecked.", "limits": "There is no silicon channel, gate metal or fixed charge, and the layer was put at the interface by hand. The potentials have no explicit long-range electrostatics. PET-MAD's energies favour large dipoles more than r²SCAN's do, so it probably exaggerates differences between layers. The slab's free faces can set its gap. The melt's height is fixed by an assumed volume for each oxide, which the added thickness mostly repeats.", "note": "This is one small glass. Its step scatters from glass to glass by 0.6 to 1.2 V, depending on the layer, so only the mean of many is a prediction. A state's shares are as the DFT code divides it among the atoms, and another division would give other shares.", "zero_of_the_shifts": "The blank only adds HfO₂ to HfO₂, which should shift nothing, yet its vacuum step lies 0.26 ± 0.05 V from that of the stack with no layer, for an unknown cause. So the zero of these shifts is unsure by about that much, and those from the blank were mostly more negative than the measured ones.", "threshold_shift_of_all_cells_V": {"mean": -0.267, "standard_error": 0.081, "cells": 128, "mean_from_the_stack_with_no_layer": -0.003}, "r2SCAN": {"vacuum_step_hafnia_less_silica_eV": -2.104, "slab_gap_eV": 3.244, "highest_filled_state_shares": {"Si": 0.05, "O": 0.94, "Hf": 0.0, "Mg": 0.01, "Ta": 0.0}, "lowest_empty_state_shares": {"Si": 0.02, "O": 0.34, "Hf": 0.03, "Mg": 0.02, "Ta": 0.6}, "threshold_shift_V": 0.252, "largest_force_left_eV_per_angstrom": 0.058, "dopants": {"Mg": {"effective_coordination_number": 4.49, "oxygen_bond_angstrom": 2.035, "share_of_its_oxygens_on_Si": 0.38, "share_of_its_oxygens_on_Hf": 0.71}, "Ta": {"effective_coordination_number": 4.48, "oxygen_bond_angstrom": 1.907, "share_of_its_oxygens_on_Si": 0.5, "share_of_its_oxygens_on_Hf": 0.4}}, "Si_O_Si_bridges": 41, "oxygens_on_one_Si": 14, "O_O_bonds": 0}, "structure_from_the_learned_potentials": {"cell_angstrom": [10.5, 10.5, 28.0], "elements": "Si Si Si O O O O O Si O O O O O O O O O Si O Si O O O Si O O O O O Si O Si O O Si Si O Si Si Si O O O Si O O O Si O O Si O Si Si O O O O O O O O Si O O O Si Si O Si Si Hf O O Hf Hf O Hf O O O O O O Hf O Hf O Hf Hf O O Hf Hf O O O O Hf O O Hf O O O O Hf Hf Hf O Hf O O O O O Hf O O O O O Hf O Hf Hf O Hf O O O Hf O Hf O O O O O Hf O O O Mg O Mg O Mg Mg O O Ta Mg O O Mg O O Ta O O O", "tags": "1010001100100101101101001010101101011000111101100110110100011001010110001221222122211212222212121222111211211122111121211121212211112222212111211111111111111111111", "positions_angstrom": [[6.456, 9.4, 10.347], [5.356, 6.507, 5.729], [5.474, 1.68, 9.098], [4.18, 5.397, 5.568], [1.628, 4.806, 5.497], [1.114, 8.47, 7.663], [4.706, 2.446, 10.244], [3.955, 4.908, 13.121], [8.049, 5.33, 5.941], [6.78, 2.412, 8.394], [8.192, 4.896, 13.808], [6.089, 2.103, 5.877], [2.906, 4.525, 7.793], [5.963, 3.698, 14.586], [0.042, 10.028, 5.865], [8.117, 1.278, 17.103], [6.213, 4.347, 11.97], [6.75, 5.894, 5.136], [2.99, 5.555, 9.127], [7.546, 8.1, 13.688], [1.043, 8.726, 6.071], [5.728, 8.158, 9.521], [2.514, 9.02, 5.512], [9.442, 9.755, 8.197], [0.661, 1.541, 9.378], [4.476, 9.098, 7.416], [9.754, 10.342, 12.407], [7.927, 3.803, 6.45], [8.382, 3.994, 16.908], [8.487, 1.21, 6.646], [0.304, 4.459, 10.23], [1.943, 0.837, 9.955], [0.017, 8.71, 8.821], [10.416, 4.082, 11.792], [3.513, 2.834, 5.856], [9.519, 10.182, 10.817], [2.357, 1.476, 14.095], [0.571, 7.324, 5.411], [4.574, 1.642, 6.229], [4.758, 7.742, 8.249], [6.928, 3.812, 13.315], [0.934, 3.128, 9.622], [6.016, 0.253, 9.663], [5.939, 9.289, 11.893], [0.358, 5.767, 5.85], [9.747, 1.152, 10.166], [0.275, 9.244, 10.314], [5.62, 6.753, 7.312], [9.351, 6.058, 8.376], [1.563, 5.511, 9.975], [9.393, 4.932, 9.56], [4.083, 9.208, 5.835], [4.13, 5.377, 10.38], [8.373, 8.488, 15.038], [9.804, 0.37, 7.069], [9.636, 7.407, 9.14], [4.896, 7.964, 5.11], [0.142, 5.61, 7.471], [4.504, 1.344, 7.833], [8.052, 6.519, 17.51], [5.527, 6.789, 12.33], [0.369, 1.413, 7.773], [4.37, 0.25, 5.411], [4.887, 5.34, 11.867], [9.456, 5.36, 5.114], [6.261, 6.294, 15.619], [3.315, 7.041, 8.416], [0.079, 9.808, 13.681], [6.024, 8.156, 13.037], [8.207, 6.273, 7.262], [3.06, 4.377, 6.169], [7.349, 2.369, 6.858], [2.731, 2.513, 17.377], [9.818, 5.286, 22.834], [6.321, 8.092, 22.889], [6.27, 7.504, 17.441], [1.071, 9.244, 22.458], [9.82, 0.035, 22.835], [8.068, 3.993, 22.463], [9.831, 2.528, 15.007], [1.07, 7.774, 21.068], [1.068, 5.249, 20.876], [2.818, 5.286, 22.829], [6.202, 6.409, 19.229], [6.356, 3.882, 18.788], [2.82, 1.41, 21.359], [9.826, 9.298, 18.33], [8.072, 9.242, 22.462], [6.316, 2.843, 22.89], [6.319, 1.406, 21.364], [1.069, 3.994, 22.457], [8.067, 2.522, 21.076], [2.905, 1.184, 19.141], [2.82, 6.66, 21.359], [8.103, 4.967, 18.796], [4.578, 10.499, 20.877], [7.982, 2.569, 13.17], [2.82, 8.096, 22.885], [4.575, 5.25, 20.878], [4.57, 3.993, 22.46], [4.492, 3.755, 16.923], [2.78, 5.835, 15.181], [2.854, 7.633, 17.494], [8.07, 7.773, 21.073], [6.412, 0.568, 14.961], [9.816, 3.823, 19.009], [8.069, 5.246, 20.879], [4.7, 5.123, 15.374], [1.048, 5.079, 18.77], [1.063, 6.972, 15.062], [4.572, 7.774, 21.071], [9.817, 1.407, 21.362], [1.062, 3.744, 17.186], [2.85, 3.868, 18.931], [1.109, 0.447, 14.154], [2.752, 6.407, 19.224], [8.069, 10.497, 20.88], [8.067, 10.449, 18.666], [6.319, 5.284, 22.836], [1.053, 1.19, 17.251], [4.63, 8.929, 16.993], [4.463, 6.339, 17.297], [1.068, 10.499, 20.875], [9.841, 2.595, 17.368], [9.823, 8.095, 22.885], [4.62, 10.334, 18.721], [4.573, 9.244, 22.46], [1.067, 2.522, 21.068], [0.996, 10.427, 18.767], [2.003, 8.474, 15.934], [4.513, 0.999, 17.005], [9.781, 1.197, 19.202], [6.321, 6.657, 21.363], [4.57, 2.524, 21.07], [9.819, 6.658, 21.361], [6.32, 0.034, 22.838], [2.821, 0.036, 22.828], [0.65, 8.316, 13.6], [2.818, 2.846, 22.883], [2.305, 2.413, 12.775], [4.61, 4.921, 18.807], [2.682, 9.19, 18.729], [9.82, 2.845, 22.887], [9.876, 6.343, 19.292], [9.75, 7.474, 17.685], [9.423, 7.273, 15.467], [8.257, 1.204, 14.854], [0.435, 4.997, 14.251], [2.314, 4.201, 13.89], [8.099, 5.576, 15.714], [9.295, 9.852, 14.788], [7.452, 8.831, 16.315], [4.908, 10.198, 15.365], [6.271, 2.4, 17.455], [6.262, 1.129, 19.148], [1.0, 6.558, 17.237], [3.02, 2.018, 10.948], [2.518, 2.615, 15.255], [8.086, 9.456, 10.534], [9.718, 3.743, 13.55], [5.073, 8.626, 14.278], [6.452, 9.147, 18.748], [3.661, 0.51, 14.25]]}, "structure_after_r2SCAN": {"cell_angstrom": [10.5, 10.5, 28.0], "elements": "Si Si Si O O O O O Si O O O O O O O O O Si O Si O O O Si O O O O O Si O Si O O Si Si O Si Si Si O O O Si O O O Si O O Si O Si Si O O O O O O O O Si O O O Si Si O Si Si Hf O O Hf Hf O Hf O O O O O O Hf O Hf O Hf Hf O O Hf Hf O O O O Hf O O Hf O O O O Hf Hf Hf O Hf O O O O O Hf O O O O O Hf O Hf Hf O Hf O O O Hf O Hf O O O O O Hf O O O Mg O Mg O Mg Mg O O Ta Mg O O Mg O O Ta O O O", "tags": "1010001100100101101101001010101101011000111101100110110100011001010110001221222122211212222212121222111211211122111121211121212211112222212111211111111111111111111", "positions_angstrom": [[6.396, 9.424, 10.294], [5.356, 6.507, 5.729], [5.466, 1.709, 9.085], [4.18, 5.397, 5.568], [1.628, 4.806, 5.497], [1.114, 8.47, 7.663], [4.689, 2.485, 10.216], [3.828, 4.94, 12.983], [8.049, 5.33, 5.941], [6.78, 2.412, 8.394], [8.007, 4.988, 13.605], [6.089, 2.103, 5.877], [2.906, 4.525, 7.793], [5.812, 3.791, 14.464], [0.042, 10.028, 5.865], [7.834, 1.436, 16.79], [6.092, 4.414, 11.822], [6.75, 5.894, 5.136], [2.943, 5.574, 9.078], [7.343, 8.226, 13.581], [1.043, 8.726, 6.071], [5.71, 8.148, 9.513], [2.514, 9.02, 5.512], [9.442, 9.755, 8.197], [0.643, 1.535, 9.361], [4.476, 9.098, 7.416], [9.534, 10.515, 12.303], [7.927, 3.803, 6.45], [8.143, 4.149, 16.615], [8.487, 1.21, 6.646], [0.291, 4.449, 10.165], [1.904, 0.794, 9.929], [0.017, 8.71, 8.821], [10.385, 4.106, 11.722], [3.513, 2.834, 5.856], [9.417, 10.233, 10.717], [2.168, 1.626, 13.82], [0.571, 7.324, 5.411], [4.574, 1.642, 6.229], [4.758, 7.742, 8.249], [6.763, 3.883, 13.178], [0.975, 3.119, 9.61], [5.987, 0.276, 9.613], [5.8, 9.369, 11.804], [0.358, 5.767, 5.85], [9.688, 1.199, 10.074], [0.203, 9.282, 10.319], [5.62, 6.753, 7.312], [9.351, 6.058, 8.376], [1.52, 5.53, 9.932], [9.367, 4.89, 9.511], [4.083, 9.208, 5.835], [4.068, 5.383, 10.291], [8.189, 8.656, 14.888], [9.804, 0.37, 7.069], [9.663, 7.391, 9.154], [4.896, 7.964, 5.11], [0.142, 5.61, 7.471], [4.504, 1.344, 7.833], [7.76, 6.666, 17.243], [5.377, 6.847, 12.252], [0.369, 1.413, 7.773], [4.37, 0.25, 5.411], [4.785, 5.398, 11.755], [9.456, 5.36, 5.114], [6.009, 6.448, 15.338], [3.315, 7.041, 8.416], [-0.101, 9.944, 13.524], [5.828, 8.237, 12.938], [8.207, 6.273, 7.262], [3.06, 4.377, 6.169], [7.349, 2.369, 6.858], [2.449, 2.669, 17.098], [9.515, 5.454, 22.513], [6.018, 8.261, 22.568], [5.988, 7.663, 17.168], [0.768, 9.412, 22.137], [9.517, 0.204, 22.514], [7.765, 4.162, 22.142], [9.652, 2.582, 14.833], [0.767, 7.942, 20.747], [0.765, 5.418, 20.555], [2.515, 5.454, 22.509], [5.866, 6.595, 18.925], [6.079, 4.064, 18.47], [2.517, 1.578, 21.039], [9.548, 9.441, 18.047], [7.768, 9.411, 22.142], [6.013, 3.012, 22.569], [6.016, 1.575, 21.044], [0.766, 4.162, 22.137], [7.764, 2.691, 20.755], [2.625, 1.358, 18.832], [2.517, 6.828, 21.039], [7.844, 5.101, 18.492], [4.275, 10.668, 20.556], [7.806, 2.642, 13.023], [2.517, 8.264, 22.564], [4.272, 5.418, 20.557], [4.267, 4.162, 22.139], [4.203, 3.903, 16.654], [2.532, 5.988, 14.845], [2.594, 7.811, 17.217], [7.767, 7.941, 20.753], [6.204, 0.601, 14.688], [9.55, 3.972, 18.73], [7.766, 5.415, 20.559], [4.459, 5.258, 15.098], [0.774, 5.232, 18.463], [0.824, 7.102, 14.806], [4.269, 7.942, 20.751], [9.514, 1.576, 21.042], [0.789, 3.897, 16.895], [2.563, 4.034, 18.647], [0.962, 0.561, 13.96], [2.48, 6.571, 18.922], [7.766, 10.666, 20.559], [7.772, 10.577, 18.325], [6.016, 5.452, 22.516], [0.78, 1.336, 16.96], [4.359, 9.095, 16.734], [4.175, 6.49, 16.97], [0.765, 10.667, 20.555], [9.583, 2.73, 17.093], [9.52, 8.264, 22.565], [4.339, 10.506, 18.422], [4.27, 9.412, 22.14], [0.764, 2.691, 20.748], [0.698, 10.57, 18.46], [1.739, 8.642, 15.668], [4.227, 1.147, 16.679], [9.478, 1.348, 18.883], [6.018, 6.826, 21.043], [4.267, 2.693, 20.749], [9.516, 6.827, 21.04], [6.017, 0.202, 22.518], [2.518, 0.205, 22.507], [0.41, 8.439, 13.359], [2.514, 3.014, 22.563], [2.097, 2.569, 12.519], [4.319, 5.088, 18.497], [2.387, 9.36, 18.444], [9.517, 3.014, 22.566], [9.593, 6.497, 18.982], [9.478, 7.619, 17.395], [9.206, 7.417, 15.276], [8.037, 1.293, 14.652], [0.148, 5.116, 14.139], [2.067, 4.344, 13.614], [7.849, 5.745, 15.445], [9.14, 9.989, 14.66], [7.289, 9.018, 16.18], [4.64, 10.355, 15.084], [5.991, 2.589, 17.122], [5.969, 1.304, 18.816], [0.755, 6.712, 16.954], [2.95, 2.096, 10.788], [2.294, 2.752, 14.99], [8.017, 9.45, 10.46], [9.53, 3.809, 13.403], [4.806, 8.702, 14.117], [6.147, 9.311, 18.491], [3.507, 0.701, 13.877]]}, "run_times": ["melt and quench of 2 cells with the learned potential PET-MAD, 64 runs (163 atoms): 2,509 to 5,820 s each on 4 vCPUs (AMD EPYC, Intel Xeon).", "r²SCAN relaxation, 128 runs (163 atoms): 96 to 949 s each on 16 vCPUs (AMD EPYC, Intel Xeon).", "HSE06 single point, 4 runs (163 atoms): 372 to 1,101 s each on 16 vCPUs (AMD EPYC, Intel Xeon)."]}